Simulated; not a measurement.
{"formula": "Ti5IrGa2", "space_group": "I4/mmm", "property": "magnetic moments under pressure", "method": {"name": "r²SCAN, from cells of slightly less and more volume with the shape and atoms relaxed, at 0 K", "program": "dft", "known_error": "In our tests of r²SCAN on three strongly magnetic metals, the net moment's fall with pressure was within 12% of the measured one in two of them, but three times too small in YFe₂, and in 29 crystals whose d ln m/d ln V was 1 or more, another meta-GGA found no magnetic order in half, and typically differed by a factor of two in the rest."}, "notes": ["The values leave out spin–orbit coupling."], "caution": "The crystal's structure or ground state is in some doubt; see the notes after the results.", "structure": {"cell": {"a": 4.539, "c": 12.017}, "sites": [["Ti", "2a", 0, 0, 0], ["Ti", "8g", 0, 0.5, 0.1216], ["Ir", "2b", 0, 0, 0.5], ["Ga", "4e", 0, 0, 0.2456]], "relaxed_in": "r²SCAN", "starting_structure": "a calculated one from the Alexandria database"}, "values": {"log_moment_slope_with_log_volume": 6.3, "hydrostatic_bulk_modulus_GPa": 149}, "ground_state": {"method": "r²SCAN", "program": "dft", "energy_above_hull_meV_per_atom": 74, "magnetic_order": "antiferromagnetic", "kind_of_order_is_decided_in_this_method": false}, "notes_on_the_results": {"notes": ["With 2% less and more volume (steps of 0.02 in ln V), and the shape and atoms relaxed, in the same magnetic order, the pressure changes by +3.10 and −2.84 GPa, which is a bulk modulus of 149 GPa. Each 1% of volume changes a by 0.28% and c by 0.45%.", "The integral of the spin density's size, which is 0.11 μB per atom, changes by −12.54% when squeezed and by +12.66% when stretched, so d ln m/d ln V is 6.30.", "The remaining notes are on the crystal's structure and ground state.", "The magnetic order is undecided, since the lowest states are too close to rank with confidence. Only some starts reach its moments, and DFT often gives such a metal moments that the real one lacks, so this one's may not be real."]}, "run_times": {"this_property": ["r²SCAN relaxation in a fixed cell, 9 runs (16 atoms, 392 k-points, spin-polarised): from 38 s (1 step) to 5.9 min (3 steps) on 16 vCPUs, summing to 20 min."]}}